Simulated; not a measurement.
{"series": "On amorphous AlF₃, one Al atom takes one I after another", "what_changes": "their number", "about": "These values are gathered from the members' own records, and the series may have further members that aren't given here. A pair of members is compared in the methods that have both. The methods disagree on it if two put it in opposite orders, each by more than any stated margin, and it's otherwise too close to tell if one is within that margin. Signs are counted likewise. A percentage is null where the mean size is within the margin. Agreement between methods doesn't show that they're right.", "quantities": [{"quantity": "the energy to take up the last ligand from its acid, in eV", "methods_and_checks": ["A model of a step in thermal atomic layer etching. Materials and reagents are varied systematically, so this pair needn't be a known or workable etch. Each value is the energy of its equation's right side less the left, so a large positive one is a very unfavourable step. What isn't in square brackets is a gas. Each gas is the one written molecule, though some would condense or form dimers, as those of Al and Ga do strongly. Plane-wave PAW DFT, with no zero-point terms. Learned potentials proposed the structures, r²SCAN+rVV10 converged them, and any other method is a single point on those. RPBE has no dispersion term, so can put a state that dispersion binds, as it does a large adsorbed molecule, far too high. This sort missed our check against the temperatures at which chlorosilanes and TiCl₄ begin to etch fluoride powders, which tests only an order. Over 17 cases, the energy of an atom's whole removal from one flat face in r²SCAN+rVV10 put 28 of 38 like pairs (74%) in the measured order, where the mark was 75% and chance gives 50%. Those cases rest on seven slabs, and no other ligand or sort of surface was tested. With two or more ligands on the atom, one search alone can miss a far lower form. "], "members": [{"member": "1", "note": "[surface] + HI → [Al with 1 I] + HF. Its own record lists a doubt.", "r²SCAN+rVV10": 0.51, "HSE06-D3(BJ)": 0.33, "rev-vdW-DF2": 0.5, "RPBE": 0.5, "ωB97M-V": 0.46}, {"member": "2", "note": "[Al with 1 I] + HI → [Al with 2 I] + HF. Its own record lists a doubt.", "r²SCAN+rVV10": 0.7, "HSE06-D3(BJ)": 0.39, "rev-vdW-DF2": 0.63, "RPBE": 0.73, "ωB97M-V": 0.62}, {"member": "3", "note": "[Al with 2 I] + HI → [Al with 3 I] + HF. With 3 I, 1 of the surface's own F has gone to a new site, and that state's energy includes this, on which the methods can differ much. By a learned potential, the surface with 3 I on its Al atom and 3 F fewer is metastable by about 1.1 eV. Its own record lists a doubt.", "r²SCAN+rVV10": 1.59, "HSE06-D3(BJ)": 1.16, "rev-vdW-DF2": 1.38, "RPBE": 1.13, "ωB97M-V": 1.52}], "agreement": {"margin": 0.03, "all methods but RPBE": {"on_each_member's_sign": {"agree": 3, "disagree": 0}, "on_each_pair's_order": {"agree": 3, "disagree": 0}}, "all methods": {"on_each_member's_sign": {"agree": 3, "disagree": 0}, "on_each_pair's_order": {"agree": 3, "disagree": 0}}, "HSE06-D3(BJ) against r²SCAN+rVV10": {"on_each_member's_sign": {"agree": 3, "disagree": 0}, "on_each_pair's_order": {"agree": 3, "disagree": 0}, "mean_difference": -0.307, "mean_absolute_difference_as_percent_of_the_mean_size": 32.9, "mean_absolute_difference_in_changes_between_members_as_percent_of_their_mean_size": 23.1}, "rev-vdW-DF2 against r²SCAN+rVV10": {"on_each_member's_sign": {"agree": 3, "disagree": 0}, "on_each_pair's_order": {"agree": 3, "disagree": 0}, "mean_difference": -0.0967, "mean_absolute_difference_as_percent_of_the_mean_size": 10.4, "mean_absolute_difference_in_changes_between_members_as_percent_of_their_mean_size": 18.5}, "ωB97M-V against r²SCAN+rVV10": {"on_each_member's_sign": {"agree": 3, "disagree": 0}, "on_each_pair's_order": {"agree": 3, "disagree": 0}, "mean_difference": -0.0667, "mean_absolute_difference_as_percent_of_the_mean_size": 7.1, "mean_absolute_difference_in_changes_between_members_as_percent_of_their_mean_size": 2.8}, "RPBE against r²SCAN+rVV10": {"on_each_member's_sign": {"agree": 3, "disagree": 0}, "on_each_pair's_order": {"agree": 3, "disagree": 0}, "mean_difference": -0.147, "mean_absolute_difference_as_percent_of_the_mean_size": 17.9, "mean_absolute_difference_in_changes_between_members_as_percent_of_their_mean_size": 45.4}}}, {"quantity": "the energy for the atom to leave with its ligands, in eV", "methods_and_checks": ["A model of a step in thermal atomic layer etching. Materials and reagents are varied systematically, so this pair needn't be a known or workable etch. Each value is the energy of its equation's right side less the left, so a large positive one is a very unfavourable step. What isn't in square brackets is a gas. Each gas is the one written molecule, though some would condense or form dimers, as those of Al and Ga do strongly. Plane-wave PAW DFT, with no zero-point terms. Learned potentials proposed the structures, r²SCAN+rVV10 converged them, and any other method is a single point on those. RPBE has no dispersion term, so can put a state that dispersion binds, as it does a large adsorbed molecule, far too high. This sort missed our check against the temperatures at which chlorosilanes and TiCl₄ begin to etch fluoride powders, which tests only an order. Over 17 cases, the energy of an atom's whole removal from one flat face in r²SCAN+rVV10 put 28 of 38 like pairs (74%) in the measured order, where the mark was 75% and chance gives 50%. Those cases rest on seven slabs, and no other ligand or sort of surface was tested. With two or more ligands on the atom, one search alone can miss a far lower form. "], "members": [{"member": "1", "note": "[Al with 1 I] → [vacancy] + AlF₂I. Its own record lists a doubt.", "r²SCAN+rVV10": 4.2, "HSE06-D3(BJ)": 3.82, "rev-vdW-DF2": 3.53, "RPBE": 2.2, "ωB97M-V": 4.06}, {"member": "2", "note": "[Al with 2 I] → [vacancy] + AlFI₂. Its own record lists a doubt.", "r²SCAN+rVV10": 3.82, "HSE06-D3(BJ)": 3.62, "rev-vdW-DF2": 3.24, "RPBE": 1.75, "ωB97M-V": 3.76}, {"member": "3", "note": "[Al with 3 I] → [vacancy] + AlI₃. With 3 I, 1 of the surface's own F has gone to a new site, and that state's energy includes this, on which the methods can differ much. By a learned potential, the surface with 3 I on its Al atom and 3 F fewer is metastable by about 1.1 eV. Its own record lists a doubt.", "r²SCAN+rVV10": 2.54, "HSE06-D3(BJ)": 2.61, "rev-vdW-DF2": 2.18, "RPBE": 0.89, "ωB97M-V": 2.56}], "agreement": {"margin": 0.03, "all methods but RPBE": {"on_each_member's_sign": {"agree": 3, "disagree": 0}, "on_each_pair's_order": {"agree": 3, "disagree": 0}}, "all methods": {"on_each_member's_sign": {"agree": 3, "disagree": 0}, "on_each_pair's_order": {"agree": 3, "disagree": 0}}, "HSE06-D3(BJ) against r²SCAN+rVV10": {"on_each_member's_sign": {"agree": 3, "disagree": 0}, "on_each_pair's_order": {"agree": 3, "disagree": 0}, "mean_difference": -0.17, "mean_absolute_difference_as_percent_of_the_mean_size": 6.2, "mean_absolute_difference_in_changes_between_members_as_percent_of_their_mean_size": 27.1}, "rev-vdW-DF2 against r²SCAN+rVV10": {"on_each_member's_sign": {"agree": 3, "disagree": 0}, "on_each_pair's_order": {"agree": 3, "disagree": 0}, "mean_difference": -0.537, "mean_absolute_difference_as_percent_of_the_mean_size": 15.2, "mean_absolute_difference_in_changes_between_members_as_percent_of_their_mean_size": 18.7}, "ωB97M-V against r²SCAN+rVV10": {"on_each_member's_sign": {"agree": 3, "disagree": 0}, "on_each_pair's_order": {"agree": 3, "disagree": 0}, "mean_difference": -0.06, "mean_absolute_difference_as_percent_of_the_mean_size": 2.1, "mean_absolute_difference_in_changes_between_members_as_percent_of_their_mean_size": 9.6}, "RPBE against r²SCAN+rVV10": {"on_each_member's_sign": {"agree": 3, "disagree": 0}, "on_each_pair's_order": {"agree": 3, "disagree": 0}, "mean_difference": -1.91, "mean_absolute_difference_as_percent_of_the_mean_size": 54.2, "mean_absolute_difference_in_changes_between_members_as_percent_of_their_mean_size": 25.3}}}, {"quantity": "the energy of the whole removal from this site, in eV", "methods_and_checks": ["A model of a step in thermal atomic layer etching. Materials and reagents are varied systematically, so this pair needn't be a known or workable etch. Each value is the energy of its equation's right side less the left, so a large positive one is a very unfavourable step. What isn't in square brackets is a gas. Each gas is the one written molecule, though some would condense or form dimers, as those of Al and Ga do strongly. Plane-wave PAW DFT, with no zero-point terms. Learned potentials proposed the structures, r²SCAN+rVV10 converged them, and any other method is a single point on those. RPBE has no dispersion term, so can put a state that dispersion binds, as it does a large adsorbed molecule, far too high. This sort missed our check against the temperatures at which chlorosilanes and TiCl₄ begin to etch fluoride powders, which tests only an order. Over 17 cases, the energy of an atom's whole removal from one flat face in r²SCAN+rVV10 put 28 of 38 like pairs (74%) in the measured order, where the mark was 75% and chance gives 50%. Those cases rest on seven slabs, and no other ligand or sort of surface was tested. With two or more ligands on the atom, one search alone can miss a far lower form. "], "members": [{"member": "1", "note": "[surface] + HI → [vacancy] + AlF₂I + HF. Its own record lists a doubt.", "r²SCAN+rVV10": 4.71, "HSE06-D3(BJ)": 4.15, "rev-vdW-DF2": 4.03, "RPBE": 2.7, "ωB97M-V": 4.52}, {"member": "2", "note": "[surface] + 2 HI → [vacancy] + AlFI₂ + 2 HF. Its own record lists a doubt.", "r²SCAN+rVV10": 5.03, "HSE06-D3(BJ)": 4.34, "rev-vdW-DF2": 4.37, "RPBE": 2.98, "ωB97M-V": 4.85}, {"member": "3", "note": "[surface] + 3 HI → [vacancy] + AlI₃ + 3 HF. Its own record lists a doubt.", "r²SCAN+rVV10": 5.35, "HSE06-D3(BJ)": 4.49, "rev-vdW-DF2": 4.7, "RPBE": 3.25, "ωB97M-V": 5.17}], "agreement": {"margin": 0.03, "all methods but RPBE": {"on_each_member's_sign": {"agree": 3, "disagree": 0}, "on_each_pair's_order": {"agree": 3, "disagree": 0}}, "all methods": {"on_each_member's_sign": {"agree": 3, "disagree": 0}, "on_each_pair's_order": {"agree": 3, "disagree": 0}}, "HSE06-D3(BJ) against r²SCAN+rVV10": {"on_each_member's_sign": {"agree": 3, "disagree": 0}, "on_each_pair's_order": {"agree": 3, "disagree": 0}, "mean_difference": -0.703, "mean_absolute_difference_as_percent_of_the_mean_size": 14.0, "mean_absolute_difference_in_changes_between_members_as_percent_of_their_mean_size": 46.9}, "rev-vdW-DF2 against r²SCAN+rVV10": {"on_each_member's_sign": {"agree": 3, "disagree": 0}, "on_each_pair's_order": {"agree": 3, "disagree": 0}, "mean_difference": -0.663, "mean_absolute_difference_as_percent_of_the_mean_size": 13.2, "mean_absolute_difference_in_changes_between_members_as_percent_of_their_mean_size": 4.7}, "ωB97M-V against r²SCAN+rVV10": {"on_each_member's_sign": {"agree": 3, "disagree": 0}, "on_each_pair's_order": {"agree": 3, "disagree": 0}, "mean_difference": -0.183, "mean_absolute_difference_as_percent_of_the_mean_size": 3.6, "mean_absolute_difference_in_changes_between_members_as_percent_of_their_mean_size": 1.6}, "RPBE against r²SCAN+rVV10": {"on_each_member's_sign": {"agree": 3, "disagree": 0}, "on_each_pair's_order": {"agree": 3, "disagree": 0}, "mean_difference": -2.05, "mean_absolute_difference_as_percent_of_the_mean_size": 40.8, "mean_absolute_difference_in_changes_between_members_as_percent_of_their_mean_size": 14.1}}}, {"quantity": "the energy to take up the last ligand from another reagent, in eV", "methods_and_checks": ["A model of a step in thermal atomic layer etching. Materials and reagents are varied systematically, so this pair needn't be a known or workable etch. Each value is the energy of its equation's right side less the left, so a large positive one is a very unfavourable step. What isn't in square brackets is a gas. Each gas is the one written molecule, though some would condense or form dimers, as those of Al and Ga do strongly. Plane-wave PAW DFT, with no zero-point terms. Learned potentials proposed the structures, r²SCAN+rVV10 converged them, and any other method is a single point on those. RPBE has no dispersion term, so can put a state that dispersion binds, as it does a large adsorbed molecule, far too high. This sort missed our check against the temperatures at which chlorosilanes and TiCl₄ begin to etch fluoride powders, which tests only an order. Over 17 cases, the energy of an atom's whole removal from one flat face in r²SCAN+rVV10 put 28 of 38 like pairs (74%) in the measured order, where the mark was 75% and chance gives 50%. Those cases rest on seven slabs, and no other ligand or sort of surface was tested. With two or more ligands on the atom, one search alone can miss a far lower form. "], "members": [{"member": "1", "note": "[surface] + SiI₄ → [Al with 1 I] + SiFI₃. Its own record lists a doubt.", "r²SCAN+rVV10": -0.06, "HSE06-D3(BJ)": -0.05, "rev-vdW-DF2": 0.0, "RPBE": 0.02, "ωB97M-V": -0.11}, {"member": "2", "note": "[Al with 1 I] + SiI₄ → [Al with 2 I] + SiFI₃. Its own record lists a doubt.", "r²SCAN+rVV10": 0.13, "HSE06-D3(BJ)": 0.02, "rev-vdW-DF2": 0.13, "RPBE": 0.25, "ωB97M-V": 0.05}, {"member": "3", "note": "[Al with 2 I] + SiI₄ → [Al with 3 I] + SiFI₃. With 3 I, 1 of the surface's own F has gone to a new site, and that state's energy includes this, on which the methods can differ much. By a learned potential, the surface with 3 I on its Al atom and 3 F fewer is metastable by about 1.1 eV. Its own record lists a doubt.", "r²SCAN+rVV10": 1.02, "HSE06-D3(BJ)": 0.79, "rev-vdW-DF2": 0.88, "RPBE": 0.64, "ωB97M-V": 0.95}], "agreement": {"margin": 0.03, "all methods but RPBE": {"on_each_member's_sign": {"agree": 1, "disagree": 0, "too_close_to_tell": 2}, "on_each_pair's_order": {"agree": 3, "disagree": 0}}, "all methods": {"on_each_member's_sign": {"agree": 1, "disagree": 0, "too_close_to_tell": 2}, "on_each_pair's_order": {"agree": 3, "disagree": 0}}, "HSE06-D3(BJ) against r²SCAN+rVV10": {"on_each_member's_sign": {"agree": 2, "disagree": 0, "too_close_to_tell": 1}, "on_each_pair's_order": {"agree": 3, "disagree": 0}, "mean_difference": -0.11, "mean_absolute_difference_as_percent_of_the_mean_size": 28.9, "mean_absolute_difference_in_changes_between_members_as_percent_of_their_mean_size": 22.2}, "rev-vdW-DF2 against r²SCAN+rVV10": {"on_each_member's_sign": {"agree": 2, "disagree": 0, "too_close_to_tell": 1}, "on_each_pair's_order": {"agree": 3, "disagree": 0}, "mean_difference": -0.0267, "mean_absolute_difference_as_percent_of_the_mean_size": 16.5, "mean_absolute_difference_in_changes_between_members_as_percent_of_their_mean_size": 18.5}, "ωB97M-V against r²SCAN+rVV10": {"on_each_member's_sign": {"agree": 3, "disagree": 0}, "on_each_pair's_order": {"agree": 3, "disagree": 0}, "mean_difference": -0.0667, "mean_absolute_difference_as_percent_of_the_mean_size": 16.5, "mean_absolute_difference_in_changes_between_members_as_percent_of_their_mean_size": 2.8}, "RPBE against r²SCAN+rVV10": {"on_each_member's_sign": {"agree": 2, "disagree": 0, "too_close_to_tell": 1}, "on_each_pair's_order": {"agree": 3, "disagree": 0}, "mean_difference": -0.06, "mean_absolute_difference_as_percent_of_the_mean_size": 47.9, "mean_absolute_difference_in_changes_between_members_as_percent_of_their_mean_size": 46.3}}}, {"quantity": "the energy of the whole removal from this site by that reagent, in eV", "methods_and_checks": ["A model of a step in thermal atomic layer etching. Materials and reagents are varied systematically, so this pair needn't be a known or workable etch. Each value is the energy of its equation's right side less the left, so a large positive one is a very unfavourable step. What isn't in square brackets is a gas. Each gas is the one written molecule, though some would condense or form dimers, as those of Al and Ga do strongly. Plane-wave PAW DFT, with no zero-point terms. Learned potentials proposed the structures, r²SCAN+rVV10 converged them, and any other method is a single point on those. RPBE has no dispersion term, so can put a state that dispersion binds, as it does a large adsorbed molecule, far too high. This sort missed our check against the temperatures at which chlorosilanes and TiCl₄ begin to etch fluoride powders, which tests only an order. Over 17 cases, the energy of an atom's whole removal from one flat face in r²SCAN+rVV10 put 28 of 38 like pairs (74%) in the measured order, where the mark was 75% and chance gives 50%. Those cases rest on seven slabs, and no other ligand or sort of surface was tested. With two or more ligands on the atom, one search alone can miss a far lower form. "], "members": [{"member": "1", "note": "[surface] + SiI₄ → [vacancy] + AlF₂I + SiFI₃. Its own record lists a doubt.", "r²SCAN+rVV10": 4.14, "HSE06-D3(BJ)": 3.77, "rev-vdW-DF2": 3.53, "RPBE": 2.22, "ωB97M-V": 3.95}, {"member": "2", "note": "[surface] + 2 SiI₄ → [vacancy] + AlFI₂ + 2 SiFI₃. Its own record lists a doubt.", "r²SCAN+rVV10": 3.89, "HSE06-D3(BJ)": 3.59, "rev-vdW-DF2": 3.37, "RPBE": 2.02, "ωB97M-V": 3.7}, {"member": "3", "note": "[surface] + 3 SiI₄ → [vacancy] + AlI₃ + 3 SiFI₃. Its own record lists a doubt.", "r²SCAN+rVV10": 3.63, "HSE06-D3(BJ)": 3.37, "rev-vdW-DF2": 3.19, "RPBE": 1.81, "ωB97M-V": 3.44}], "agreement": {"margin": 0.03, "all methods but RPBE": {"on_each_member's_sign": {"agree": 3, "disagree": 0}, "on_each_pair's_order": {"agree": 3, "disagree": 0}}, "all methods": {"on_each_member's_sign": {"agree": 3, "disagree": 0}, "on_each_pair's_order": {"agree": 3, "disagree": 0}}, "HSE06-D3(BJ) against r²SCAN+rVV10": {"on_each_member's_sign": {"agree": 3, "disagree": 0}, "on_each_pair's_order": {"agree": 3, "disagree": 0}, "mean_difference": -0.31, "mean_absolute_difference_as_percent_of_the_mean_size": 8.0, "mean_absolute_difference_in_changes_between_members_as_percent_of_their_mean_size": 21.6}, "rev-vdW-DF2 against r²SCAN+rVV10": {"on_each_member's_sign": {"agree": 3, "disagree": 0}, "on_each_pair's_order": {"agree": 3, "disagree": 0}, "mean_difference": -0.523, "mean_absolute_difference_as_percent_of_the_mean_size": 13.5, "mean_absolute_difference_in_changes_between_members_as_percent_of_their_mean_size": 33.3}, "ωB97M-V against r²SCAN+rVV10": {"on_each_member's_sign": {"agree": 3, "disagree": 0}, "on_each_pair's_order": {"agree": 3, "disagree": 0}, "mean_difference": -0.19, "mean_absolute_difference_as_percent_of_the_mean_size": 4.9, "mean_absolute_difference_in_changes_between_members_as_percent_of_their_mean_size": 0.0}, "RPBE against r²SCAN+rVV10": {"on_each_member's_sign": {"agree": 3, "disagree": 0}, "on_each_pair's_order": {"agree": 3, "disagree": 0}, "mean_difference": -1.87, "mean_absolute_difference_as_percent_of_the_mean_size": 48.1, "mean_absolute_difference_in_changes_between_members_as_percent_of_their_mean_size": 19.6}}}]}